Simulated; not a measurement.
{"formula": "Y2NiRu", "space_group": "Fm-3m", "property": "magnetic ground state among collinear orders", "method": {"name": "r²SCAN", "program": "dft", "known_error": "On metals of V to Ni other than oxides and halides in our tests, it told rightly whether a magnet has a net moment or is an antiferromagnet in 82 of 96, made strong magnets' net moments 14% too large on average, and gave moments to 13 of 22 that have no magnetic order. Its competing phases and elements may have used any of our builds. Put on one zero, their energies agreed within 0.13 meV per atom in nine of ten, but about one magnetic run in fifty ended in another state."}, "notes": ["The moments are spins alone, and a site's is that within a sphere whose radius is about 0.4 of its atom's shortest bond.", "Moments that are too large can reverse the polarisation's sign, as they do in iron.", "In our tests r²SCAN made most magnetic metals' net moments too large, a few by over half. A weak moment can be several times too large, and even a large one may not be real."], "caution": "Some of these results are doubtful; see the notes after them.", "structure": {"cell": {"a": 6.778}, "sites": [["Y", "8c", 0.25, 0.25, 0.25], ["Ni", "4a", 0, 0, 0], ["Ru", "4b", 0.5, 0.5, 0.5]], "relaxed_in": "r²SCAN", "starting_structure": "a calculated one from the Open Quantum Materials Database"}, "values": {"magnetic_order": "ferromagnetic", "kind_of_order_is_decided_in_this_method": false, "net_moment_μB_per_formula_unit": 0.37, "magnetisation_T": 0.056, "site_moments_μB": {"Y": -0.06, "Ni": 0.51, "Ru": 0.22}, "spin_polarisation_at_fermi_level_percent": -5, "list_of_orders": [{"order": "parallel spins", "energy_meV_per_magnetic_atom": 0}, {"order": "spins opposed in 1/3 of the Ni–Ru pairs at 3.39 Å and 2/3 of the Ni–Ni pairs at 4.80 Å", "energy_meV_per_magnetic_atom": 5.2}, {"order": "spins opposed in 2/3 of the Ni–Ni pairs at 4.80 Å (0.4 μB on Ni and no moment on Ru)", "energy_meV_per_magnetic_atom": 26}]}, "ground_state": {"method": "r²SCAN", "program": "dft", "energy_above_hull_meV_per_atom": 13}, "notes_on_the_results": {"notes": ["By their coarse meshes of k-points, the list's energies can be several meV off.", "The polarisation is averaged over about 0.1 eV, and is negative since it favours the minority spin.", "The crystal lies 13 meV per atom above another structure of this formula, one from OQMD in space group P4/mmm.", "The magnetic order is undecided, since the lowest states are too close to rank with confidence. One of them has opposed spins and no net moment, and the values are for another.", "This is the lowest state found from nine collinear starts. The list's distances and energies, per Ni, are from rougher runs with fewer k-points, on the structure relaxed from parallel spins. With the two compared states relaxed and with the full k-points, the best other state lies 2.8 meV per Ni higher. The list leaves out further states, from +38 up."]}}